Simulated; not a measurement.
{"formula": "SrMgZn2Ga2", "space_group": "P-3m1", "property": "Bader charges", "method": {"name": "r²SCAN, with Bader's analysis of the density", "program": "our DFT code", "known_error": "In our tests on over 100 crystals, our DFT code's and VASP's mean charges of an element differed by 0.01 e in the median, and by about 0.3 e at most, in perchlorates, where our DFT code's match a calculation with all the electrons."}, "notes": ["A Bader charge is not an oxidation state: in a salt it's usually smaller, and in an alloy it also counts how the atoms share the space.", "Our own script averages the atoms' charges, and gives any maximum of the density on a bond between two like atoms of a non-metal or metalloid to those atoms.", "Electrons between the atoms, as in an electride, count as an atom's unless the density has a maximum there."], "values": {"mean_charges_e": {"Sr": 1.34, "Mg": 1.58, "Zn": -0.61, "Ga": -0.85}, "mean_basin_volumes_Å3": {"Sr": 20.3, "Mg": 6.4, "Zn": 22.3, "Ga": 26.2}}, "structure": {"cell": {"a": 4.373, "c": 7.471}, "sites": [["Sr", "1a", 0, 0, 0], ["Mg", "1b", 0, 0, 0.5], ["Zn", "2d", "1/3", "2/3", 0.3078], ["Ga", "2d", "1/3", "2/3", 0.7092]], "relaxed_in": "r²SCAN", "starting_structure": "a calculated one from the Alexandria database"}, "ground_state": {"method": "r²SCAN", "program": "our DFT code", "energy_above_hull_meV_per_atom": 41, "magnetic_order": "none"}, "run_times": {"this_property": ["Our DFT code, r²SCAN single point with Bader charges (6 atoms, 847 k-points): 16 s on 4 vCPUs (AMD EPYC)."]}}